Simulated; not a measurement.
{"material": "amorphous SiO₂/largely crystalline HfO₂ with an oxide layer of 50% Al and 50% Ba", "family": "dipole layers between amorphous silica and largely crystalline hafnia", "design": {"dopant": "Ba", "codopant": "Al", "share": 50}, "added_cations_1e14_per_cm2": {"Al": 3.63, "Ba": 3.63}, "method": "Learned potentials made this structure. NEP89 quenched the two films, and PET-MAD relaxed them, and then, with every mass set to 25 u, melted the middle of the stack at 5000 K, held it at 3200 K for 4.5 ps, cooled it to 1400 K in 9 ps and then to 100 K, and relaxed it. r²SCAN at 500 eV (PAW, Γ point, dipole correction) then relaxed it for up to 12 steps, towards 0.12 eV/Å. Atoms tagged 0 stayed where the potentials put them, and those tagged 2 moved as one body. The undoped stacks' and crystalline oxides' values were calculated beforehand in the DFT code, with the same PAW files. A threshold shift is the vacuum step of a blank, which is the same stack with a layer of HfO₂, less this stack's.", "check_against_measurements": "This method missed its check: for six elements, differences between mean shifts were 0.32 V off, where 0.25 was allowed and predicting no change gives 0.44. That supports a large change's direction, and not its size. The other quantities are unchecked. Measured with Al alone, in other stacks: +40 mV for each 10¹⁴/cm² (Suarez-Segovia et al., IEEE Electron Device Letters), and +0.12 V for 0.56 nm of its oxide (Zheng et al., IEEE Transactions on Electron Devices, 2022). No measured shift was compared for Ba.", "limits": "There is no silicon channel, gate metal or fixed charge, and the layer was put at the interface by hand. The potentials have no explicit long-range electrostatics. PET-MAD's energies favour large dipoles more than r²SCAN's do, so it probably exaggerates differences between layers. The slab's free faces can set its gap. The melt's height is fixed by an assumed volume for each oxide, which the added thickness mostly repeats.", "note": "This is one small glass. Its step scatters from glass to glass by 0.6 to 1.2 V, depending on the layer, so only the mean of many is a prediction. A state's shares are as the DFT code divides it among the atoms, and another division would give other shares.", "zero_of_the_shifts": "The blank only adds HfO₂ to HfO₂, which should shift nothing, yet its vacuum step lies 0.26 ± 0.05 V from that of the stack with no layer, for an unknown cause. So the zero of these shifts is unsure by about that much, and those from the blank were mostly more negative than the measured ones.", "threshold_shift_of_all_cells_V": {"mean": -0.695, "standard_error": 0.081, "cells": 128, "mean_from_the_stack_with_no_layer": -0.43}, "r2SCAN": {"vacuum_step_hafnia_less_silica_eV": -0.828, "slab_gap_eV": 4.131, "highest_filled_state_shares": {"O": 0.95, "Si": 0.03, "Hf": 0.0, "Ba": 0.01, "Al": 0.01}, "lowest_empty_state_shares": {"O": 0.42, "Si": 0.0, "Hf": 0.53, "Ba": 0.04, "Al": 0.0}, "threshold_shift_V": -0.189, "largest_force_left_eV_per_angstrom": 0.098, "dopants": {"Al": {"effective_coordination_number": 4.12, "oxygen_bond_angstrom": 1.797, "share_of_its_oxygens_on_Si": 0.5, "share_of_its_oxygens_on_Hf": 0.5}, "Ba": {"effective_coordination_number": 5.69, "oxygen_bond_angstrom": 2.721, "share_of_its_oxygens_on_Si": 0.32, "share_of_its_oxygens_on_Hf": 0.72}}, "Si_O_Si_bridges": 41, "oxygens_on_one_Si": 14, "O_O_bonds": 0}, "structure_from_the_learned_potentials": {"cell_angstrom": [10.5, 10.5, 29.0], "elements": "O Si O O O Si Si Si Si O O Si O O O O Si O O O O O O Si O Si O O O O O Si O O O O Si O O Si O O Si O Si Si O O O Si Si Si Si O Si Si O Si O O O Si Si O O O O O O O O O O Hf O O O Hf Hf Hf O O O Hf O O O O Hf Hf Hf Hf O Hf Hf O O O O O Hf Hf O O O Hf Hf Hf O O O O O O O Hf O O O O O O O Hf O O Hf Hf Hf O O Hf O O O O Hf O O O O O O Hf Ba O O Al O Al O O Al O Ba O Ba O O Al O Ba", "tags": "100111011111110000011000110101110111101010111000010100011101000001110001222211122121211111112122112221212221222211121112211212122111221122112212111111111111111111", "positions_angstrom": [[3.149, 7.745, 10.838], [4.524, 10.298, 5.756], [1.972, 4.996, 6.302], [3.225, 10.199, 9.913], [2.396, 3.397, 10.71], [2.515, 2.791, 12.304], [3.104, 3.962, 6.872], [9.63, 6.604, 12.207], [6.446, 7.922, 10.008], [0.975, 8.814, 9.917], [8.366, 5.621, 12.612], [8.963, 9.544, 13.278], [1.383, 1.618, 12.365], [7.15, 4.675, 10.606], [4.598, 0.019, 7.394], [3.506, 0.895, 5.093], [0.924, 6.164, 6.768], [7.426, 4.479, 6.149], [9.435, 8.549, 8.466], [8.533, 1.406, 16.008], [7.544, 8.933, 10.624], [1.912, 10.171, 6.698], [0.801, 6.593, 8.337], [9.848, 1.529, 6.1], [6.515, 0.953, 11.246], [7.93, 4.146, 11.91], [3.828, 8.836, 5.532], [6.21, 10.342, 15.988], [4.62, 3.964, 6.205], [1.959, 3.954, 13.278], [4.106, 5.366, 10.64], [0.019, 7.647, 9.342], [3.237, 8.404, 8.051], [4.02, 2.341, 12.607], [6.708, 3.422, 12.704], [3.919, 6.501, 13.031], [2.31, 9.11, 10.81], [7.57, 10.186, 7.35], [9.225, 3.315, 11.599], [2.565, 8.672, 6.576], [10.178, 10.126, 14.251], [9.697, 3.078, 6.507], [6.804, 9.044, 15.209], [5.698, 7.286, 11.28], [4.195, 6.712, 11.473], [2.15, 1.126, 5.976], [9.974, 0.565, 7.414], [9.91, 5.659, 6.384], [6.497, 2.114, 6.737], [3.721, 4.008, 9.887], [7.138, 0.727, 6.166], [7.758, 0.031, 10.923], [8.919, 4.444, 6.855], [8.658, 4.427, 8.474], [4.135, 9.626, 8.679], [7.245, 5.089, 9.107], [5.48, 8.907, 9.182], [0.928, 4.921, 14.053], [6.092, 4.233, 8.352], [8.98, 0.064, 12.01], [2.488, 2.455, 6.872], [8.942, 10.105, 8.232], [6.124, 3.7, 6.808], [1.508, 7.546, 6.094], [8.492, 1.073, 5.321], [7.054, 6.721, 9.043], [8.621, 0.471, 9.566], [9.852, 6.801, 10.579], [3.309, 4.565, 8.338], [6.03, 0.002, 5.22], [0.724, 1.404, 5.243], [4.856, 2.914, 10.135], [3.693, 2.803, 22.089], [5.443, 3.919, 22.37], [0.196, 5.329, 21.888], [5.436, 5.29, 23.839], [1.574, 3.142, 15.915], [7.407, 0.085, 19.674], [7.352, 3.552, 18.925], [7.196, 1.336, 23.48], [7.194, 0.08, 21.898], [6.849, 1.672, 18.405], [1.942, 0.04, 23.852], [2.192, 4.791, 17.03], [7.191, 8.053, 22.081], [2.816, 10.358, 17.812], [1.829, 9.238, 20.25], [4.45, 1.306, 19.577], [3.906, 6.871, 14.921], [3.718, 10.024, 19.655], [0.191, 2.92, 19.759], [10.028, 2.916, 16.34], [3.682, 5.33, 21.889], [2.359, 1.335, 16.497], [8.947, 3.918, 22.373], [8.94, 5.293, 23.84], [8.167, 9.972, 18.01], [5.5, 3.77, 20.227], [8.949, 0.04, 23.85], [5.444, 0.041, 23.853], [5.441, 9.171, 22.38], [3.688, 3.089, 19.602], [3.69, 0.079, 21.896], [1.443, 1.385, 19.596], [0.196, 2.803, 22.091], [3.687, 6.581, 23.474], [1.944, 3.92, 22.377], [0.177, 10.32, 19.647], [0.195, 0.081, 21.892], [0.19, 8.055, 22.084], [5.447, 2.483, 23.9], [1.936, 7.734, 23.903], [8.94, 4.064, 20.177], [0.532, 3.85, 18.035], [5.67, 9.423, 20.167], [3.695, 1.334, 23.48], [3.614, 2.746, 17.459], [3.762, 8.172, 18.682], [1.432, 6.486, 17.856], [1.946, 2.483, 23.907], [5.441, 7.731, 23.902], [3.683, 4.85, 18.471], [9.25, 1.372, 19.765], [7.188, 6.584, 23.469], [7.404, 9.587, 13.76], [7.186, 5.329, 21.884], [2.176, 8.35, 17.55], [8.942, 9.171, 22.376], [0.196, 1.332, 23.48], [0.23, 9.126, 17.907], [2.789, 8.223, 15.735], [9.409, 10.058, 16.503], [7.198, 2.804, 22.086], [8.937, 7.733, 23.901], [9.342, 8.04, 12.858], [1.913, 3.85, 20.335], [1.939, 9.171, 22.377], [3.689, 8.054, 22.09], [2.326, 0.501, 14.799], [6.281, 4.882, 17.936], [1.94, 5.291, 23.85], [8.945, 2.484, 23.907], [8.979, 9.241, 20.3], [0.189, 6.585, 23.474], [5.19, 6.507, 19.772], [0.37, 1.081, 16.926], [10.066, 4.27, 14.787], [6.795, 1.42, 16.527], [8.57, 3.802, 17.361], [1.332, 0.192, 13.423], [8.251, 8.526, 15.827], [1.881, 9.514, 12.278], [5.54, 2.388, 11.7], [5.75, 7.783, 15.09], [7.335, 5.052, 15.141], [4.218, 5.209, 15.984], [0.104, 2.22, 10.075], [1.82, 5.732, 15.17], [0.433, 5.983, 12.91], [4.943, 3.993, 17.055], [6.0, 2.92, 16.117], [10.062, 6.606, 19.586]]}, "structure_after_r2SCAN": {"cell_angstrom": [10.5, 10.5, 29.0], "elements": "O Si O O O Si Si Si Si O O Si O O O O Si O O O O O O Si O Si O O O O O Si O O O O Si O O Si O O Si O Si Si O O O Si Si Si Si O Si Si O Si O O O Si Si O O O O O O O O O O Hf O O O Hf Hf Hf O O O Hf O O O O Hf Hf Hf Hf O Hf Hf O O O O O Hf Hf O O O Hf Hf Hf O O O O O O O Hf O O O O O O O Hf O O Hf Hf Hf O O Hf O O O O Hf O O O O O O Hf Ba O O Al O Al O O Al O Ba O Ba O O Al O Ba", "tags": "100111011111110000011000110101110111101010111000010100011101000001110001222211122121211111112122112221212221222211121112211212122111221122112212111111111111111111", "positions_angstrom": [[3.174, 7.721, 10.805], [4.524, 10.298, 5.756], [1.972, 4.996, 6.302], [3.235, 10.208, 9.907], [2.492, 3.314, 10.691], [2.668, 2.804, 12.304], [3.104, 3.962, 6.872], [9.792, 6.606, 12.232], [6.488, 7.933, 9.947], [0.998, 8.837, 9.907], [8.566, 5.582, 12.634], [9.168, 9.571, 13.267], [1.526, 1.657, 12.486], [7.221, 4.813, 10.62], [4.598, 0.019, 7.394], [3.506, 0.895, 5.093], [0.924, 6.164, 6.768], [7.426, 4.479, 6.149], [9.435, 8.549, 8.466], [9.037, 1.42, 16.023], [7.595, 8.916, 10.601], [1.912, 10.171, 6.698], [0.801, 6.593, 8.337], [9.848, 1.529, 6.1], [6.593, 0.912, 11.278], [8.031, 4.168, 11.862], [3.828, 8.836, 5.532], [6.631, 10.404, 16.152], [4.62, 3.964, 6.205], [2.191, 4.058, 13.191], [4.122, 5.338, 10.653], [0.042, 7.66, 9.339], [3.237, 8.404, 8.051], [4.158, 2.321, 12.608], [6.83, 3.409, 12.634], [4.069, 6.572, 13.012], [2.35, 9.092, 10.791], [7.57, 10.186, 7.35], [9.299, 3.335, 11.456], [2.565, 8.672, 6.576], [10.418, 10.13, 14.205], [9.697, 3.078, 6.507], [7.169, 9.117, 15.314], [5.744, 7.276, 11.203], [4.252, 6.71, 11.434], [2.15, 1.126, 5.976], [9.974, 0.565, 7.414], [9.91, 5.659, 6.384], [6.497, 2.114, 6.737], [3.788, 3.982, 9.871], [7.138, 0.727, 6.166], [7.831, 0.002, 10.927], [8.919, 4.444, 6.855], [8.658, 4.427, 8.474], [4.135, 9.626, 8.679], [7.258, 5.108, 9.089], [5.498, 8.931, 9.168], [1.23, 5.011, 14.055], [6.092, 4.233, 8.352], [9.116, 0.032, 11.954], [2.488, 2.455, 6.872], [8.942, 10.105, 8.232], [6.124, 3.7, 6.808], [1.508, 7.546, 6.094], [8.492, 1.073, 5.321], [7.069, 6.742, 8.958], [8.642, 0.477, 9.558], [9.955, 6.8, 10.602], [3.309, 4.565, 8.338], [6.03, 0.002, 5.22], [0.724, 1.404, 5.243], [4.948, 2.91, 10.126], [4.346, 2.982, 22.049], [6.096, 4.099, 22.33], [0.849, 5.509, 21.848], [6.089, 5.47, 23.799], [1.97, 3.115, 15.844], [8.086, 0.186, 19.683], [7.908, 3.715, 18.935], [7.849, 1.516, 23.44], [7.847, 0.26, 21.858], [7.533, 1.789, 18.478], [2.595, 0.22, 23.812], [2.709, 4.767, 16.972], [7.844, 8.233, 22.041], [3.214, 10.418, 17.845], [2.445, 9.367, 20.202], [5.034, 1.411, 19.357], [4.338, 6.901, 14.88], [4.347, 10.136, 19.604], [0.809, 3.066, 19.764], [10.466, 2.941, 16.358], [4.334, 5.51, 21.849], [2.773, 1.373, 16.517], [9.6, 4.098, 22.333], [9.593, 5.473, 23.8], [8.719, 10.022, 17.984], [6.099, 3.861, 20.182], [9.602, 0.22, 23.81], [6.097, 0.221, 23.813], [6.094, 9.351, 22.34], [4.237, 3.171, 19.582], [4.343, 0.258, 21.856], [2.16, 1.589, 19.642], [0.849, 2.983, 22.051], [4.34, 6.761, 23.434], [2.597, 4.1, 22.337], [0.885, 10.507, 19.444], [0.848, 0.261, 21.852], [0.842, 8.235, 22.044], [6.1, 2.663, 23.86], [2.589, 7.913, 23.864], [9.544, 4.209, 20.135], [1.072, 3.921, 17.992], [6.309, 9.577, 20.152], [4.348, 1.514, 23.44], [4.012, 2.866, 17.363], [4.43, 8.33, 18.587], [2.128, 6.504, 17.89], [2.599, 2.663, 23.867], [6.094, 7.911, 23.862], [4.306, 4.88, 18.428], [9.939, 1.492, 19.729], [7.841, 6.764, 23.429], [7.658, 9.692, 13.847], [7.839, 5.509, 21.844], [2.76, 8.38, 17.538], [9.594, 9.351, 22.336], [0.848, 1.512, 23.44], [0.776, 9.088, 17.811], [3.253, 8.253, 15.698], [9.915, 10.034, 16.478], [7.85, 2.984, 22.046], [9.59, 7.913, 23.861], [9.453, 8.039, 12.876], [2.514, 4.062, 20.296], [2.592, 9.351, 22.337], [4.342, 8.234, 22.05], [2.508, 0.427, 14.879], [6.855, 5.059, 17.907], [2.593, 5.471, 23.811], [9.598, 2.664, 23.867], [9.699, 9.417, 20.248], [0.842, 6.765, 23.434], [5.786, 6.642, 19.729], [0.816, 1.118, 17.185], [10.422, 4.324, 14.82], [7.321, 1.474, 16.633], [9.101, 3.932, 17.344], [1.548, 0.189, 13.465], [8.634, 8.558, 15.848], [1.974, 9.536, 12.256], [5.663, 2.385, 11.685], [6.139, 7.842, 15.139], [7.868, 5.266, 15.288], [4.703, 5.245, 15.919], [0.238, 2.033, 10.17], [2.195, 5.736, 15.174], [0.63, 6.086, 12.969], [5.46, 4.121, 17.08], [6.541, 2.989, 16.266], [10.743, 6.773, 19.596]]}, "run_times": ["melt and quench of 2 cells with the learned potential PET-MAD, 64 runs (162 atoms): 2,515 to 5,271 s each on 4 vCPUs (AMD EPYC, Intel Xeon).", "r²SCAN relaxation, 128 runs (162 atoms): 84 to 915 s each on 16 vCPUs (AMD EPYC, Intel Xeon).", "HSE06 single point, 4 runs (162 atoms): 379 to 1,149 s each on 16 vCPUs (AMD EPYC, Intel Xeon)."]}